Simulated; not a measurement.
{"material": "amorphous SiO₂/largely crystalline HfO₂ with an oxide layer of 50% Mg and 50% Y", "family": "dipole layers between amorphous silica and largely crystalline hafnia", "design": {"dopant": "Mg", "codopant": "Y", "share": 50}, "added_cations_1e14_per_cm2": {"Mg": 3.63, "Y": 3.63}, "method": "Learned potentials made this structure. NEP89 quenched the two films, and PET-MAD relaxed them, and then, with every mass set to 25 u, melted the middle of the stack at 5000 K, held it at 3200 K for 4.5 ps, cooled it to 1400 K in 9 ps and then to 100 K, and relaxed it. r²SCAN at 500 eV (PAW, Γ point, dipole correction) then relaxed it for up to 12 steps, towards 0.12 eV/Å. Atoms tagged 0 stayed where the potentials put them, and those tagged 2 moved as one body. The undoped stacks' and crystalline oxides' values were calculated beforehand in the DFT code, with the same PAW files. A threshold shift is the vacuum step of a blank, which is the same stack with a layer of HfO₂, less this stack's.", "check_against_measurements": "This method missed its check: for six elements, differences between mean shifts were 0.32 V off, where 0.25 was allowed and predicting no change gives 0.44. That supports a large change's direction, and not its size. The other quantities are unchecked. Measured with Y alone, in other stacks: −0.14 V for 0.1 nm of its oxide, and −0.22 V for 0.7 nm (Zheng et al., IEEE Transactions on Electron Devices, 2022).", "limits": "There is no silicon channel, gate metal or fixed charge, and the layer was put at the interface by hand. The potentials have no explicit long-range electrostatics. PET-MAD's energies favour large dipoles more than r²SCAN's do, so it probably exaggerates differences between layers. The slab's free faces can set its gap. The melt's height is fixed by an assumed volume for each oxide, which the added thickness mostly repeats.", "note": "This is one small glass. Its step scatters from glass to glass by 0.6 to 1.2 V, depending on the layer, so only the mean of many is a prediction. A state's shares are as the DFT code divides it among the atoms, and another division would give other shares.", "zero_of_the_shifts": "The blank only adds HfO₂ to HfO₂, which should shift nothing, yet its vacuum step lies 0.26 ± 0.05 V from that of the stack with no layer, for an unknown cause. So the zero of these shifts is unsure by about that much, and those from the blank were mostly more negative than the measured ones.", "threshold_shift_of_all_cells_V": {"mean": -0.422, "standard_error": 0.072, "cells": 128, "mean_from_the_stack_with_no_layer": -0.158}, "r2SCAN": {"vacuum_step_hafnia_less_silica_eV": -1.468, "slab_gap_eV": 3.975, "highest_filled_state_shares": {"O": 0.95, "Si": 0.02, "Hf": 0.02, "Mg": 0.0, "Y": 0.01}, "lowest_empty_state_shares": {"O": 0.39, "Si": 0.0, "Hf": 0.61, "Mg": 0.0, "Y": 0.0}, "threshold_shift_V": 0.103, "largest_force_left_eV_per_angstrom": 0.112, "dopants": {"Mg": {"effective_coordination_number": 4.06, "oxygen_bond_angstrom": 2.039, "share_of_its_oxygens_on_Si": 0.5, "share_of_its_oxygens_on_Hf": 0.56}, "Y": {"effective_coordination_number": 4.87, "oxygen_bond_angstrom": 2.246, "share_of_its_oxygens_on_Si": 0.74, "share_of_its_oxygens_on_Hf": 0.32}}, "Si_O_Si_bridges": 38, "oxygens_on_one_Si": 20, "O_O_bonds": 0}, "structure_from_the_learned_potentials": {"cell_angstrom": [10.5, 10.5, 29.0], "elements": "O O O O O Si Si O Si Si Si Si O O O O O O Si O O O Si O Si Si O Si Si O O O O O O Si O O O O Si O O O O Si Si Si O O O Si Si Si O O O O O O O Si O O O Si O O Si Si O O Hf O O O Hf Hf O O O O Hf O O Hf O O Hf O Hf O O O Hf O O O O O Hf Hf O O O O O O O Hf O O O O O O O Hf Hf Hf Hf O O O O O Hf O O Hf Hf O O Hf Hf O O Hf Hf O Hf Hf O O O O O Mg Y O Y Mg O O O O Y Mg O Y Mg O", "tags": "000111011101001011000011101100111010001100010100101011000010011110001111122112112121112111222211122221122222211211121122211122222212112112111221111111111111111111", "positions_angstrom": [[0.65, 7.372, 8.808], [7.923, 1.244, 9.037], [8.606, 9.774, 6.024], [4.236, 1.907, 12.094], [0.577, 9.269, 10.58], [7.314, 7.348, 10.121], [7.054, 9.508, 6.466], [7.345, 6.925, 15.315], [8.387, 2.763, 9.36], [5.556, 5.587, 12.026], [3.577, 5.791, 7.399], [1.822, 5.267, 16.559], [9.646, 9.429, 8.331], [1.666, 3.479, 5.472], [6.742, 6.193, 11.111], [0.365, 2.667, 7.57], [8.162, 2.458, 12.753], [8.924, 4.913, 12.011], [6.63, 6.561, 7.202], [2.725, 1.775, 7.093], [2.504, 6.864, 6.799], [7.392, 6.573, 8.646], [1.19, 0.71, 16.429], [3.156, 9.763, 10.794], [7.82, 3.785, 11.918], [6.426, 0.661, 8.774], [5.583, 0.89, 10.113], [8.475, 7.546, 14.394], [10.016, 9.482, 6.763], [9.395, 3.806, 5.699], [9.671, 2.725, 10.273], [6.435, 8.633, 10.439], [9.01, 7.641, 10.316], [0.58, 0.2, 6.58], [6.883, 10.446, 12.884], [1.262, 1.297, 7.583], [8.175, 3.65, 8.012], [7.003, 2.709, 5.773], [7.193, 3.392, 10.392], [2.645, 3.37, 10.646], [0.353, 3.848, 6.423], [1.536, 0.612, 9.012], [5.041, 6.431, 7.49], [4.837, 0.401, 14.424], [3.737, 4.37, 6.653], [1.98, 3.053, 14.967], [5.783, 1.675, 6.082], [3.136, 2.977, 6.088], [9.91, 6.865, 14.246], [4.432, 2.27, 5.355], [3.301, 5.845, 16.408], [7.929, 3.869, 6.425], [2.81, 5.025, 10.434], [1.761, 10.414, 10.47], [6.676, 9.743, 8.039], [6.801, 7.912, 6.297], [5.627, 1.62, 7.716], [6.175, 0.134, 5.64], [6.273, 4.145, 12.539], [0.434, 5.36, 7.04], [0.163, 8.031, 6.347], [10.183, 8.468, 9.5], [1.533, 1.178, 11.582], [1.71, 5.81, 11.268], [1.286, 4.548, 15.213], [0.928, 6.899, 7.253], [2.892, 5.455, 8.83], [7.207, 5.324, 6.315], [8.256, 9.638, 13.012], [2.677, 2.347, 11.952], [4.418, 5.041, 10.951], [9.509, 10.336, 12.404], [1.363, 0.077, 19.532], [1.522, 0.141, 21.632], [10.267, 8.246, 23.642], [10.237, 9.339, 19.867], [6.883, 7.877, 18.199], [3.27, 1.558, 22.116], [8.632, 6.711, 18.026], [6.799, 9.261, 19.685], [6.771, 0.188, 23.587], [3.226, 2.872, 15.975], [10.268, 6.806, 22.119], [1.143, 6.503, 17.436], [5.074, 3.769, 18.292], [8.618, 5.328, 19.471], [5.018, 7.921, 21.829], [1.756, 8.867, 18.448], [4.606, 10.118, 16.149], [2.648, 0.078, 16.356], [5.019, 9.394, 23.217], [8.53, 5.392, 21.633], [3.269, 0.188, 23.589], [8.516, 7.918, 21.831], [3.377, 2.699, 18.124], [5.051, 1.259, 17.703], [6.832, 6.402, 19.934], [6.765, 8.247, 23.645], [5.018, 2.672, 21.825], [6.77, 5.437, 23.588], [5.019, 4.144, 23.216], [1.593, 5.067, 19.569], [5.339, 6.663, 17.762], [10.272, 5.437, 23.592], [3.269, 5.439, 23.59], [3.27, 8.248, 23.643], [8.53, 0.141, 21.633], [1.521, 5.391, 21.633], [10.271, 0.186, 23.59], [10.36, 7.943, 18.4], [3.275, 1.023, 19.789], [8.519, 2.669, 21.83], [3.187, 6.493, 19.625], [10.222, 1.312, 20.03], [8.125, 7.971, 12.788], [1.518, 7.919, 21.832], [10.376, 6.642, 19.954], [8.338, 10.414, 16.372], [3.267, 6.808, 22.118], [6.766, 6.808, 22.119], [1.519, 9.394, 23.218], [4.097, 8.218, 15.93], [8.498, 1.254, 17.952], [0.889, 1.885, 15.323], [5.024, 0.145, 21.632], [10.271, 2.997, 23.64], [8.519, 9.392, 23.218], [6.767, 2.998, 23.642], [1.522, 2.669, 21.829], [1.521, 4.143, 23.217], [8.49, 0.014, 19.581], [3.271, 2.997, 23.642], [6.806, 1.314, 20.011], [3.376, 7.589, 17.735], [6.768, 1.559, 22.117], [10.296, 4.138, 19.579], [8.697, 9.121, 17.972], [8.522, 4.143, 23.217], [5.195, 0.14, 19.504], [8.024, 3.859, 18.25], [6.606, 2.836, 17.264], [10.27, 1.556, 22.116], [5.02, 5.394, 21.631], [2.961, 3.69, 19.836], [7.264, 1.473, 15.736], [1.78, 4.11, 17.71], [5.02, 6.365, 13.281], [5.001, 5.405, 19.5], [6.171, 2.048, 13.958], [10.431, 10.221, 16.431], [5.119, 9.914, 11.655], [9.874, 2.583, 18.528], [2.201, 3.019, 13.347], [6.101, 3.831, 15.64], [4.466, 9.13, 18.449], [1.223, 1.47, 17.945], [5.354, 6.023, 15.449], [5.221, 2.817, 10.637], [8.549, 9.248, 14.675], [10.266, 6.476, 12.142], [9.814, 1.608, 11.85], [6.558, 9.43, 16.763]]}, "structure_after_r2SCAN": {"cell_angstrom": [10.5, 10.5, 29.0], "elements": "O O O O O Si Si O Si Si Si Si O O O O O O Si O O O Si O Si Si O Si Si O O O O O O Si O O O O Si O O O O Si Si Si O O O Si Si Si O O O O O O O Si O O O Si O O Si Si O O Hf O O O Hf Hf O O O O Hf O O Hf O O Hf O Hf O O O Hf O O O O O Hf Hf O O O O O O O Hf O O O O O O O Hf Hf Hf Hf O O O O O Hf O O Hf Hf O O Hf Hf O O Hf Hf O Hf Hf O O O O O Mg Y O Y Mg O O O O Y Mg O Y Mg O", "tags": "000111011101001011000011101100111010001100010100101011000010011110001111122112112121112111222211122221122222211211121122211122222212112112111221111111111111111111", "positions_angstrom": [[0.65, 7.372, 8.808], [7.923, 1.244, 9.037], [8.606, 9.774, 6.024], [4.221, 2.017, 12.039], [0.602, 9.237, 10.572], [7.315, 7.362, 10.11], [7.054, 9.508, 6.466], [7.253, 6.98, 15.163], [8.392, 2.761, 9.353], [5.542, 5.566, 11.952], [3.577, 5.791, 7.399], [1.719, 5.312, 16.36], [9.646, 9.429, 8.331], [1.666, 3.479, 5.472], [6.72, 6.188, 11.058], [0.365, 2.667, 7.57], [8.218, 2.528, 12.74], [8.949, 4.973, 11.928], [6.63, 6.561, 7.202], [2.725, 1.775, 7.093], [2.504, 6.864, 6.799], [7.392, 6.573, 8.646], [1.116, 0.714, 16.204], [3.167, 9.757, 10.768], [7.852, 3.834, 11.882], [6.426, 0.661, 8.774], [5.57, 0.885, 10.104], [8.395, 7.588, 14.245], [10.016, 9.482, 6.763], [9.395, 3.806, 5.699], [9.686, 2.744, 10.25], [6.43, 8.64, 10.423], [9.007, 7.646, 10.296], [0.58, 0.2, 6.58], [6.939, 10.568, 12.723], [1.262, 1.297, 7.583], [8.175, 3.65, 8.012], [7.003, 2.709, 5.773], [7.199, 3.394, 10.379], [2.573, 3.355, 10.531], [0.353, 3.848, 6.423], [1.536, 0.612, 9.012], [5.041, 6.431, 7.49], [4.808, 0.267, 14.105], [3.737, 4.37, 6.653], [1.862, 3.092, 14.795], [5.783, 1.675, 6.082], [3.136, 2.977, 6.088], [9.839, 6.919, 14.142], [4.432, 2.27, 5.355], [3.204, 5.87, 16.208], [7.929, 3.869, 6.425], [2.816, 4.995, 10.403], [1.766, 10.395, 10.454], [6.676, 9.743, 8.039], [6.801, 7.912, 6.297], [5.627, 1.62, 7.716], [6.175, 0.134, 5.64], [6.317, 4.19, 12.525], [0.434, 5.36, 7.04], [0.163, 8.031, 6.347], [10.184, 8.468, 9.492], [1.543, 1.162, 11.548], [1.777, 5.809, 11.282], [1.161, 4.584, 15.028], [0.928, 6.899, 7.253], [2.892, 5.455, 8.83], [7.207, 5.324, 6.315], [8.26, 9.691, 12.876], [2.651, 2.369, 11.851], [4.437, 4.929, 10.89], [9.552, 10.357, 12.319], [1.291, 0.116, 19.32], [1.443, 0.183, 21.409], [10.187, 8.288, 23.419], [10.157, 9.391, 19.644], [6.799, 7.912, 18.001], [3.19, 1.6, 21.892], [8.557, 6.759, 17.812], [6.718, 9.316, 19.477], [6.691, 0.23, 23.364], [3.125, 2.896, 15.775], [10.188, 6.848, 21.895], [1.046, 6.551, 17.226], [4.985, 3.786, 18.102], [8.54, 5.379, 19.252], [4.938, 7.963, 21.605], [1.684, 8.916, 18.239], [4.539, 10.14, 15.894], [2.566, 0.087, 16.034], [4.939, 9.436, 22.994], [8.45, 5.434, 21.41], [3.189, 0.23, 23.365], [8.436, 7.96, 21.608], [3.278, 2.731, 17.926], [4.934, 1.274, 17.471], [6.755, 6.455, 19.717], [6.685, 8.289, 23.422], [4.939, 2.714, 21.602], [6.691, 5.479, 23.364], [4.939, 4.186, 22.992], [1.504, 5.119, 19.354], [5.259, 6.689, 17.558], [10.192, 5.479, 23.369], [3.189, 5.481, 23.367], [3.19, 8.29, 23.42], [8.45, 0.183, 21.41], [1.442, 5.433, 21.41], [10.191, 0.228, 23.367], [10.278, 8.008, 18.178], [3.193, 1.064, 19.582], [8.44, 2.711, 21.607], [3.11, 6.526, 19.416], [10.154, 1.364, 19.798], [8.042, 8.035, 12.66], [1.439, 7.961, 21.608], [10.299, 6.698, 19.732], [8.239, 10.442, 16.194], [3.188, 6.85, 21.894], [6.687, 6.85, 21.895], [1.44, 9.436, 22.994], [4.017, 8.249, 15.745], [8.43, 1.316, 17.739], [0.771, 1.916, 15.131], [4.944, 0.187, 21.409], [10.191, 3.039, 23.416], [8.44, 9.434, 22.994], [6.688, 3.04, 23.418], [1.442, 2.711, 21.605], [1.442, 4.185, 22.994], [8.408, 0.066, 19.366], [3.192, 3.039, 23.419], [6.72, 1.371, 19.771], [3.288, 7.629, 17.527], [6.688, 1.601, 21.894], [10.21, 4.189, 19.368], [8.598, 9.166, 17.777], [8.443, 4.185, 22.994], [5.11, 0.176, 19.281], [7.917, 3.911, 18.066], [6.516, 2.849, 17.091], [10.191, 1.598, 21.892], [4.94, 5.436, 21.408], [2.85, 3.722, 19.622], [7.107, 1.46, 15.576], [1.673, 4.146, 17.502], [4.929, 6.371, 13.154], [4.924, 5.446, 19.281], [6.14, 2.057, 13.763], [10.354, 10.23, 16.27], [5.103, 9.894, 11.668], [9.807, 2.64, 18.306], [2.098, 3.086, 13.188], [6.028, 3.843, 15.475], [4.376, 9.147, 18.271], [1.2, 1.479, 17.714], [5.284, 6.001, 15.3], [5.211, 2.828, 10.524], [8.503, 9.283, 14.536], [10.34, 6.485, 12.087], [9.847, 1.658, 11.845], [6.464, 9.462, 16.582]]}, "run_times": ["melt and quench of 2 cells with the learned potential PET-MAD, 64 runs (162 atoms): 3,751 to 5,517 s each on 4 vCPUs (AMD EPYC).", "r²SCAN relaxation, 128 runs (162 atoms): 134 to 1,151 s each on 16 vCPUs (AMD EPYC, Intel Xeon).", "HSE06 single point, 4 runs (162 atoms): 426 to 586 s each on 16 vCPUs (AMD EPYC)."]}